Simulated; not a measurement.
{"formula": "CsNaAl2Br8", "space_group": "R-3", "property": "orbital make-up of the electronic states", "method": {"name": "r²SCAN+rVV10, with Löwdin's projections of the states", "program": "our DFT code", "known_error": "In our tests on 61 crystals, our DFT code and VASP agreed within 0.05 eV on a centre and 1 point on a share nine times in ten, but another choice of orbitals often changes a share by 10 to 60% of itself, and typically moves a centre by 0.1 eV, or by 0.3 for an early metal's d and 0.7 for a metal's p."}, "notes": ["Our DFT code projects the states on free atoms' orbitals, made orthogonal by Löwdin's method, and our own script averages over energy, so counts and shares are approximate.", "A shell's centre is the mean energy of the middle 80% of its filled states, over all its element's atoms, and its marks are the means around their 10% and 90% points. Its count includes its share of the bonds, so a formally empty shell has one too.", "Energies are from the valence-band top, and states are counted down to −17 eV. A shell may have gaps between its marks, so its centre is a mean and needn't be a level. Weight in a distant band can pull a mark far out, and the centre too.", "The shares of the highest filled and the lowest empty state are means over any states that are degenerate with them. Those within 0.3 eV can differ, since a flatter band nearby can outweigh that state.", "The empty d shell of Cs isn't projected on, so the other atoms' shares take in part of that weight.", "These states are calculated without spin–orbit coupling, which would split Br 4p and Cs 5p.", "The remaining notes are on the crystal's structure and ground state.", "The gap of a halide in r²SCAN+rVV10 is typically 25 to 35% too narrow, by our tests."], "caution": "Some of these results are doubtful; see the notes after them.", "values": {"filled_shells": {"Cs 5p": {"electrons_per_atom": 6.0, "centre_eV": -6.22, "lower_mark_eV": -6.2, "upper_mark_eV": -6.2}, "Al 3p": {"electrons_per_atom": 1.6, "centre_eV": null, "lower_mark_eV": null, "upper_mark_eV": -1.7}, "Br 4p": {"electrons_per_atom": 5.5, "centre_eV": -1.17, "lower_mark_eV": -3.0, "upper_mark_eV": -0.1}}, "shares_within_0.3_eV_of_the_valence_band_top_percent": {"Br 4p": 99, "the rest": 1}, "shares_within_0.3_eV_of_the_conduction_band_bottom_percent": {"Br 4p": 14, "Al 3p": 1, "the rest": 85}, "shares_of_the_highest_filled_state_percent": {"Br 4p": 99, "the rest": 1}, "shares_of_the_lowest_empty_state_percent": {"Br 4p": 11, "Al 3p": 1, "the rest": 88}}, "structure": {"cell": {"a": 6.786, "c": 29.089}, "sites": [["Cs", "3a", 0, 0, 0], ["Na", "3b", 0, 0, 0.5], ["Al", "6c", 0, 0, 0.251], ["Br", "6c", 0, 0, 0.3303], ["Br", "18f", 0.0005, 0.3535, 0.4408]], "relaxed_in": "r²SCAN+rVV10", "starting_structure": "a calculated one from the Alexandria database"}, "ground_state": {"method": "r²SCAN+rVV10", "program": "our DFT code", "energy_above_hull_meV_per_atom": 0, "magnetic_order": "none"}, "notes_on_the_results": {"notes": ["Part of Al 3p lies far down, among the s bands, which pull its lower mark down to −13.5 eV, and can pull its centre too, which comes out at −6.15 eV, so neither is given as a value.", "The highest energy at which Cs 5p holds most of the states is −6.15 eV, and the next band begins 1.75 eV above that.", "The rest of the states lies in shells that aren't named, such as most elements' outer s, or in no orbital, as between the atoms. At the conduction-band bottom it is so large that the named shells are a poor description. Most metals' empty p shells aren't projected on, so their neighbours' counts and shares take in part of that weight."]}, "run_times": {"this_property": ["Our DFT code, r²SCAN+rVV10 single point with density of states (12 atoms, 5×5×5 k-mesh, 10×10×10 k-mesh for the density of states): 27 s on 16 vCPUs (Intel Xeon)."]}}